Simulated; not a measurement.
{"series": "Core levels after adsorption of ammonia and the methylamines on bare C54-TiSi₂(001)", "what_changes": "the number of methyl groups", "about": "These values are gathered from the members' own records, and the series may have further members that aren't given here. A pair of members is compared in the methods that have both. The methods disagree on it if two put it in opposite orders, each by more than any stated margin, and it's otherwise too close to tell if one is within that margin. Signs are counted likewise. A percentage is null where the mean size is within the margin. Agreement between methods doesn't show that they're right.", "quantities": [{"quantity": "N 1s binding energy from the Fermi level, in eV", "methods_and_checks": ["Plane-wave PAW DFT in VASP 6.6.1, as the difference of total energies with and without a core hole, corrected on a surface for the hole's periodic images. Each functional takes the same structure, which r²SCAN+rVV10 in our DFT code relaxed, mostly from a learned potential's proposal. Each element's binding energies are tied to one measured line, so the functionals' agreement on their size shows little, and it's their changes between members that test them. The runs have a frozen core, and on our test molecules r²SCAN's 2p shifts of Al, Si, P and S were on average 6 to 7% larger than all-electron PySCF's, by up to 0.6 eV, and some metals' were off by as large a share or more. A small shift whose initial- and final-state parts nearly cancel can be off by a larger one. A member with unlike atoms of an element gives the sort that its note names. Unless the quantity names an element, that atom can be of another element from one member to the next, as the one that binds comes first. Outside metals each face has its own zero, its vacuum level, so a change of binding energy between faces includes that of their potentials, and spectra wouldn't show it as it stands. Members can differ in their site and coverage, and their own records have the known errors."], "members": [{"member": "NH3", "note": "1s of N in NH3, bonded to 3 H, and to Ti of the surface; its sort is unchecked against measurements", "r²SCAN": 400.78, "RPBE": 400.63, "PBEsol": 400.62}, {"member": "MeNH2", "note": "1s of N in MeNH2, bonded to 2 H and C, and to Ti of the surface; its sort is unchecked against measurements", "r²SCAN": 400.66, "RPBE": 400.57, "PBEsol": 400.58}, {"member": "HNMe2", "note": "1s of N in HNMe2, bonded to H and 2 C, and to Ti of the surface; its sort is unchecked against measurements", "r²SCAN": 400.66, "RPBE": 400.6, "PBEsol": 400.64}, {"member": "NMe3", "note": "1s of N in NMe3, bonded to 3 C, and to Ti of the surface; its sort is unchecked against measurements", "r²SCAN": 400.77, "RPBE": 400.74, "PBEsol": 400.82}], "agreement": {"margin": 0.1, "all methods": {"on_each_member's_sign": {"agree": 4, "disagree": 0}, "on_each_pair's_order": {"agree": 2, "disagree": 0, "too_close_to_tell": 4}}, "RPBE against r²SCAN": {"on_each_member's_sign": {"agree": 4, "disagree": 0}, "on_each_pair's_order": {"agree": 2, "disagree": 0, "too_close_to_tell": 4}, "mean_difference": -0.0825, "mean_absolute_difference_as_percent_of_the_mean_size": 0.0, "mean_absolute_difference_in_changes_between_members_as_percent_of_their_mean_size": null}, "PBEsol against r²SCAN": {"on_each_member's_sign": {"agree": 4, "disagree": 0}, "on_each_pair's_order": {"agree": 2, "disagree": 0, "too_close_to_tell": 4}, "mean_difference": -0.0525, "mean_absolute_difference_as_percent_of_the_mean_size": 0.0, "mean_absolute_difference_in_changes_between_members_as_percent_of_their_mean_size": null}}}, {"quantity": "shift of the named atom's line from the free molecule's, in eV", "methods_and_checks": ["Plane-wave PAW DFT in VASP 6.6.1, as the difference of total energies with and without a core hole, corrected on a surface for the hole's periodic images. Each functional takes the same structure, which r²SCAN+rVV10 in our DFT code relaxed, mostly from a learned potential's proposal. Each element's binding energies are tied to one measured line, so the functionals' agreement on their size shows little, and it's their changes between members that test them. The runs have a frozen core, and on our test molecules r²SCAN's 2p shifts of Al, Si, P and S were on average 6 to 7% larger than all-electron PySCF's, by up to 0.6 eV, and some metals' were off by as large a share or more. A small shift whose initial- and final-state parts nearly cancel can be off by a larger one. A member with unlike atoms of an element gives the sort that its note names. Unless the quantity names an element, that atom can be of another element from one member to the next, as the one that binds comes first. Outside metals each face has its own zero, its vacuum level, so a change of binding energy between faces includes that of their potentials, and spectra wouldn't show it as it stands. Members can differ in their site and coverage, and their own records have the known errors."], "members": [{"member": "NH3", "note": "1s of N in NH3, bonded to 3 H, and to Ti of the surface; counted from free NH3's N bonded to 3 H; its sort is unchecked against measurements", "r²SCAN": -0.97, "RPBE": -1.23, "PBEsol": -1.06}, {"member": "MeNH2", "note": "1s of N in MeNH2, bonded to 2 H and C, and to Ti of the surface; counted from free MeNH2's N bonded to 2 H and C; its sort is unchecked against measurements", "r²SCAN": -0.67, "RPBE": -0.85, "PBEsol": -0.72}, {"member": "HNMe2", "note": "1s of N in HNMe2, bonded to H and 2 C, and to Ti of the surface; counted from free HNMe2's N bonded to H and 2 C; its sort is unchecked against measurements", "r²SCAN": -0.44, "RPBE": -0.58, "PBEsol": -0.48}, {"member": "NMe3", "note": "1s of N in NMe3, bonded to 3 C, and to Ti of the surface; counted from free NMe3's N bonded to 3 C; its sort is unchecked against measurements", "r²SCAN": -0.22, "RPBE": -0.34, "PBEsol": -0.25}], "agreement": {"margin": 0.1, "all methods": {"on_each_member's_sign": {"agree": 4, "disagree": 0}, "on_each_pair's_order": {"agree": 6, "disagree": 0}}, "RPBE against r²SCAN": {"on_each_member's_sign": {"agree": 4, "disagree": 0}, "on_each_pair's_order": {"agree": 6, "disagree": 0}, "mean_difference": -0.175, "mean_absolute_difference_as_percent_of_the_mean_size": 30.4, "mean_absolute_difference_in_changes_between_members_as_percent_of_their_mean_size": 18.5}, "PBEsol against r²SCAN": {"on_each_member's_sign": {"agree": 4, "disagree": 0}, "on_each_pair's_order": {"agree": 6, "disagree": 0}, "mean_difference": -0.0525, "mean_absolute_difference_as_percent_of_the_mean_size": 9.1, "mean_absolute_difference_in_changes_between_members_as_percent_of_their_mean_size": 7.7}}}, {"quantity": "shift from the substrate's own line, of a surface atom that the species has changed, in eV", "methods_and_checks": ["Plane-wave PAW DFT in VASP 6.6.1, as the difference of total energies with and without a core hole, corrected on a surface for the hole's periodic images. Each functional takes the same structure, which r²SCAN+rVV10 in our DFT code relaxed, mostly from a learned potential's proposal. Each element's binding energies are tied to one measured line, so the functionals' agreement on their size shows little, and it's their changes between members that test them. The runs have a frozen core, and on our test molecules r²SCAN's 2p shifts of Al, Si, P and S were on average 6 to 7% larger than all-electron PySCF's, by up to 0.6 eV, and some metals' were off by as large a share or more. A small shift whose initial- and final-state parts nearly cancel can be off by a larger one. A member with unlike atoms of an element gives the sort that its note names. Unless the quantity names an element, that atom can be of another element from one member to the next, as the one that binds comes first. Outside metals each face has its own zero, its vacuum level, so a change of binding energy between faces includes that of their potentials, and spectra wouldn't show it as it stands. Members can differ in their site and coverage, and their own records have the known errors."], "members": [{"member": "NH3", "note": "2p3/2 of surface Ti bonded to 8 Si, and to N of the species; its sort is unchecked against measurements", "r²SCAN": 0.66, "RPBE": 0.6, "PBEsol": 0.6}, {"member": "MeNH2", "note": "2p3/2 of surface Ti bonded to 8 Si, and to N of the species; its sort is unchecked against measurements", "r²SCAN": 0.67, "RPBE": 0.61, "PBEsol": 0.61}, {"member": "HNMe2", "note": "2p3/2 of surface Ti bonded to 8 Si, and to N of the species; its sort is unchecked against measurements", "r²SCAN": 0.7, "RPBE": 0.64, "PBEsol": 0.64}, {"member": "NMe3", "note": "2p3/2 of surface Ti bonded to 8 Si, and to N of the species; its sort is unchecked against measurements", "r²SCAN": 0.74, "RPBE": 0.68, "PBEsol": 0.69}], "agreement": {"margin": 0.1, "all methods": {"on_each_member's_sign": {"agree": 4, "disagree": 0}, "on_each_pair's_order": {"agree": 0, "disagree": 0, "too_close_to_tell": 6}}, "RPBE against r²SCAN": {"on_each_member's_sign": {"agree": 4, "disagree": 0}, "on_each_pair's_order": {"agree": 0, "disagree": 0, "too_close_to_tell": 6}, "mean_difference": -0.06, "mean_absolute_difference_as_percent_of_the_mean_size": 8.7, "mean_absolute_difference_in_changes_between_members_as_percent_of_their_mean_size": null}, "PBEsol against r²SCAN": {"on_each_member's_sign": {"agree": 4, "disagree": 0}, "on_each_pair's_order": {"agree": 0, "disagree": 0, "too_close_to_tell": 6}, "mean_difference": -0.0575, "mean_absolute_difference_as_percent_of_the_mean_size": 8.3, "mean_absolute_difference_in_changes_between_members_as_percent_of_their_mean_size": null}}}, {"quantity": "C 1s binding energy from the Fermi level, in eV", "methods_and_checks": ["Plane-wave PAW DFT in VASP 6.6.1, as the difference of total energies with and without a core hole, corrected on a surface for the hole's periodic images. Each functional takes the same structure, which r²SCAN+rVV10 in our DFT code relaxed, mostly from a learned potential's proposal. Each element's binding energies are tied to one measured line, so the functionals' agreement on their size shows little, and it's their changes between members that test them. The runs have a frozen core, and on our test molecules r²SCAN's 2p shifts of Al, Si, P and S were on average 6 to 7% larger than all-electron PySCF's, by up to 0.6 eV, and some metals' were off by as large a share or more. A small shift whose initial- and final-state parts nearly cancel can be off by a larger one. A member with unlike atoms of an element gives the sort that its note names. Unless the quantity names an element, that atom can be of another element from one member to the next, as the one that binds comes first. Outside metals each face has its own zero, its vacuum level, so a change of binding energy between faces includes that of their potentials, and spectra wouldn't show it as it stands. Members can differ in their site and coverage, and their own records have the known errors."], "members": [{"member": "MeNH2", "note": "1s of C in MeNH2, bonded to 3 H and N; its sort is unchecked against measurements", "r²SCAN": 286.71, "RPBE": 286.59, "PBEsol": 286.54}, {"member": "HNMe2", "note": "1s of C in HNMe2, bonded to 3 H and N; its sort is unchecked against measurements", "r²SCAN": 286.48, "RPBE": 286.41, "PBEsol": 286.35}, {"member": "NMe3", "note": "1s of C in NMe3, bonded to 3 H and N; its sort is unchecked against measurements", "r²SCAN": 286.32, "RPBE": 286.27, "PBEsol": 286.2}], "agreement": {"margin": 0.1, "all methods": {"on_each_member's_sign": {"agree": 3, "disagree": 0}, "on_each_pair's_order": {"agree": 3, "disagree": 0}}, "RPBE against r²SCAN": {"on_each_member's_sign": {"agree": 3, "disagree": 0}, "on_each_pair's_order": {"agree": 3, "disagree": 0}, "mean_difference": -0.08, "mean_absolute_difference_as_percent_of_the_mean_size": 0.0, "mean_absolute_difference_in_changes_between_members_as_percent_of_their_mean_size": 17.9}, "PBEsol against r²SCAN": {"on_each_member's_sign": {"agree": 3, "disagree": 0}, "on_each_pair's_order": {"agree": 3, "disagree": 0}, "mean_difference": -0.14, "mean_absolute_difference_as_percent_of_the_mean_size": 0.0, "mean_absolute_difference_in_changes_between_members_as_percent_of_their_mean_size": 12.8}}}]}